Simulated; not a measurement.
{"formula": "LaRhGeSi2", "space_group": "I4mm", "property": "relaxed structure and formation energy", "method": {"name": "r²SCAN", "program": "dft", "known_error": "On alloys and other crystals with few anions or none in our tests, it missed measured formation enthalpies by 0.05 eV per atom and volumes by 1.5% on average. Its competing phases and elements may have used one too. Put on one zero, their energies agreed within 0.13 meV per atom in nine of ten, but about one magnetic run in fifty ended in another state."}, "notes": ["A learned potential took the relaxation's first steps, and DFT finished it. No distortion of lower symmetry was looked for, except any that an order of spins or orbitals brings, so the crystal may be unstable against one.", "The hull is built from a list of measured and predicted phases of these elements, in the same method. Most of those were relaxed by a learned potential and then loosely by DFT, which in a few left the potential's cell as it was.", "In our tests the cohesive energies of 22 transition metals missed by 0.4 eV per atom on average, and a compound carries its elements' errors in proportion.", "The states at the Fermi level are averaged over about 0.1 eV.", "The formation energy is relative to double hcp La, fcc Rh, diamond Ge and diamond Si.", "Our list of phases has no other structure of this formula, so none was compared."], "structure": {"cell": {"a": 4.312, "c": 10.027}, "sites": [["La", "2a", 0, 0, 0], ["Rh", "2a", 0, 0, 0.3371], ["Ge", "2a", 0, 0, 0.5838], ["Si", "4b", 0, 0.5, 0.2384]], "relaxed_in": "r²SCAN", "before_relaxation": {"source": "a calculated one from the Open Quantum Materials Database", "space_group": "I4mm", "cell": {"a": 4.329, "c": 10.044}, "sites": [["La", "2a", 0, 0, 0], ["Rh", "2a", 0, 0, 0.3377], ["Ge", "2a", 0, 0, 0.5839], ["Si", "4b", 0, 0.5, 0.2386]]}}, "values": {"formation_energy_eV_per_atom": -0.842, "energy_above_hull_meV_per_atom": 0, "cohesive_energy_eV_per_atom": 5.36, "band_gap_eV": 0.0, "states_at_fermi_level_per_eV_per_atom": 0.33, "unenhanced_sommerfeld_coefficient_mJ_per_K2_per_mol_of_atoms": 0.78, "density_g_per_cm3": 6.6, "volume_Å3_per_atom": 18.64, "magnetic_order": "none", "dimensions_of_bonding": 3, "is_polar": true, "nearest_neighbours_Å": {"Rh–Si": 2.37, "Rh–Ge": 2.47, "La–Ge": 3.16}, "neighbours": {"La": "4 Ge at 3.16 Å, 8 Si (4 at 3.22 and 4 at 3.40 Å) and 5 Rh (1 at 3.38 and 4 at 3.46 Å)", "Rh": "4 Si at 2.37 Å, 1 Ge at 2.47 Å and 5 La (1 at 3.38 and 4 at 3.46 Å)", "Ge": "1 Rh at 2.47 Å, 4 Si at 2.66 Å and 4 La at 3.16 Å", "Si": "2 Rh at 2.37 Å (131° apart), 2 Ge at 2.66 Å, 4 Si at 3.05 Å and 4 La (2 at 3.22 and 2 at 3.40 Å)"}, "lowest_mixture_of_other_formulas": [{"formula": "LaRhSi3", "space_group": "I4mm", "share_of_atoms": 0.667, "formation_energy_eV_per_atom": -0.863, "structure_is_from": "the Materials Project"}, {"formula": "LaRhGe3", "space_group": "I4mm", "share_of_atoms": 0.333, "formation_energy_eV_per_atom": -0.799, "structure_is_from": "the Materials Project"}], "energy_above_that_mixture_meV_per_atom": 0}, "notes_on_the_results": {"notes": ["The relaxed crystal is itself among the listed phases, one from OQMD.", "No lower state came from starting with parallel or opposed spins."]}, "run_times": {"relaxation_and_ground_state": ["The learned potential PET-MAD, first guess at the structure, which DFT may not use (5 atoms): 13 s on 4 vCPUs (AMD EPYC).", "r²SCAN single point, 11 runs: from 8 s (5 atoms, 128 k-points, spin-polarised) to 23 s (10 atoms, 216 k-points, spin-polarised, light settings) on 4 vCPUs (AMD EPYC), summing to 2.4 min.", "r²SCAN single point (10 atoms, 256 k-points, spin-polarised, light settings): 11 s on 16 vCPUs (AMD EPYC).", "r²SCAN relaxation (5 atoms, 400 k-points, 5 steps): 15 s on 4 vCPUs (AMD EPYC).", "r²SCAN single point with band energies (5 atoms, 512 k-points, bands at 199 k-points): 14 s on 4 vCPUs (AMD EPYC).", "Together these used 15 vCPU-minutes."]}}